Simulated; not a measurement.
{"material": "amorphous SiO₂/largely crystalline HfO₂ with an oxide layer of 75% Gd and 25% Zr", "family": "dipole layers between amorphous silica and largely crystalline hafnia", "design": {"dopant": "Zr", "codopant": "Gd", "share": 75}, "added_cations_1e14_per_cm2": {"Gd": 5.44, "Zr": 1.81}, "method": "Learned potentials made this structure. NEP89 quenched the two films, and PET-MAD relaxed them, and then, with every mass set to 25 u, melted the middle of the stack at 5000 K, held it at 3200 K for 4.5 ps, cooled it to 1400 K in 9 ps and then to 100 K, and relaxed it. r²SCAN in VASP at 420 eV (PAW, Γ point, dipole correction) then relaxed it for up to 12 steps, towards 0.12 eV/Å. Atoms tagged 0 stayed where the potentials put them, and those tagged 2 moved as one body. A threshold shift is the vacuum step of a blank, which is the same stack with a layer of HfO₂, less this stack's. The learned potential is poor for open 4f shells, so it melted Y in place of Gd, and only the DFT relaxation tells the two apart. There Gd is trivalent, with its 4f electrons held in the core, so their levels are left out of the gap. Our DFT code has no PAW file of Eu, Gd or Yb with 4f in the core, so VASP calculated these cells. The undoped ones are our DFT code's.", "check_against_measurements": "This method missed its check: for six elements, differences between mean shifts were 0.32 V off, where 0.25 was allowed and predicting no change gives 0.44. That supports a large change's direction, and not its size. The other quantities are unchecked. Measured with Gd alone, in other stacks: about −0.35 V from a cap of unknown dose, though +0.11 V without the gate's silicon overlayer (Caraveo-Frescas et al., Applied Physics Letters, 2012). No measured shift was compared for Zr.", "limits": "There is no silicon channel, gate metal or fixed charge, and the layer was put at the interface by hand. The potentials have no explicit long-range electrostatics. PET-MAD's energies favour large dipoles more than r²SCAN's do, so it probably exaggerates differences between layers. The slab's free faces can set its gap. The melt's height is fixed by an assumed volume for each oxide, which the added thickness mostly repeats.", "note": "This is one small glass. Its step scatters from glass to glass by 0.6 to 1.2 V, depending on the layer, so only the mean of many is a prediction. A state's shares are of its weight inside VASP's PAW spheres, and another division would give other shares.", "zero_of_the_shifts": "The blank only adds HfO₂ to HfO₂, which should shift nothing, yet its vacuum step lies 0.26 ± 0.05 V from that of the stack with no layer, for an unknown cause. So the zero of these shifts is unsure by about that much, and those from the blank were mostly more negative than the measured ones. This layer's mean shift is negative from the blank and positive from the stack with no layer, so the calculation doesn't show which way it moves a threshold.", "threshold_shift_of_all_cells_V": {"mean": -0.244, "standard_error": 0.07, "cells": 128, "mean_from_the_stack_with_no_layer": 0.021}, "r2SCAN": {"vacuum_step_hafnia_less_silica_eV": -1.83, "slab_gap_eV": 4.259, "highest_filled_state_shares": {"Si": 0.0, "O": 0.92, "Hf": 0.01, "Gd": 0.06, "Zr": 0.0}, "lowest_empty_state_shares": {"Si": 0.0, "O": 0.15, "Hf": 0.29, "Gd": 0.04, "Zr": 0.53}, "threshold_shift_V": 0.286, "largest_force_left_eV_per_angstrom": 1.244, "dopants": {"Gd": {"effective_coordination_number": 5.51, "oxygen_bond_angstrom": 2.307, "share_of_its_oxygens_on_Si": 0.38, "share_of_its_oxygens_on_Hf": 0.58}, "Zr": {"effective_coordination_number": 5.06, "oxygen_bond_angstrom": 2.084, "share_of_its_oxygens_on_Si": 0.18, "share_of_its_oxygens_on_Hf": 0.64}}, "Si_O_Si_bridges": 43, "oxygens_on_one_Si": 10, "O_O_bonds": 0}, "structure_from_the_learned_potentials": {"cell_angstrom": [10.5, 10.5, 29.0], "elements": "Si O Si Si Si O O O O Si O O Si O O O O O Si O O Si O O Si Si O Si O Si O O O O Si O O Si O Si O O O Si Si O Si Si Si O Si O O O Si O O O O O O O O Si O O O O O Si O O Hf O Hf O O O O O O Hf O O O Hf Hf O Hf O O Hf Hf Hf O O Hf O Hf O O Hf Hf Hf O Hf O O O Hf O O Hf Hf Hf O O O O O O Hf O O Hf O O O O O O O O O O Hf O O Hf Hf O O O O Gd Gd Zr O O Zr Gd O O O O O O O O Gd O Gd Gd O O", "tags": "000010011100010000011100110110011101101110000110110000111001101111001000221212122212212122222111211121122122221122122121122111222221111112111111111111111111111111111", "positions_angstrom": [[8.664, 9.329, 6.307], [10.185, 8.838, 6.246], [7.684, 6.596, 6.16], [7.259, 2.282, 8.586], [8.247, 7.451, 11.574], [2.057, 10.131, 6.228], [5.978, 1.662, 7.793], [3.872, 6.77, 13.978], [3.773, 8.989, 12.566], [2.7, 2.325, 9.237], [9.453, 3.037, 5.314], [3.985, 9.291, 7.704], [4.941, 5.082, 6.334], [10.013, 1.153, 11.151], [10.035, 4.465, 7.563], [1.264, 8.725, 8.292], [8.048, 9.364, 7.827], [1.68, 3.224, 8.36], [7.469, 8.053, 8.627], [6.289, 0.027, 14.345], [3.308, 7.552, 9.51], [0.996, 1.177, 11.777], [6.226, 5.941, 5.817], [8.746, 0.332, 5.697], [5.201, 4.372, 9.338], [3.092, 8.195, 13.754], [8.416, 2.32, 7.471], [8.618, 1.954, 11.314], [4.043, 3.195, 9.497], [5.539, 1.998, 6.247], [4.389, 0.881, 5.976], [0.279, 5.236, 12.503], [1.511, 7.785, 13.38], [7.742, 1.588, 9.978], [3.386, 0.126, 7.018], [1.964, 1.841, 10.635], [0.45, 4.889, 9.982], [2.026, 5.938, 6.181], [1.964, 2.134, 15.725], [3.969, 10.034, 11.309], [6.689, 3.73, 9.059], [6.88, 1.986, 5.324], [7.811, 8.13, 5.559], [4.512, 8.522, 9.005], [0.859, 4.606, 8.477], [9.042, 3.524, 11.349], [0.734, 2.312, 14.671], [1.22, 8.806, 6.671], [9.907, 4.9, 11.226], [5.248, 5.128, 10.761], [9.922, 4.499, 5.934], [8.8, 5.603, 5.538], [1.813, 5.718, 7.782], [5.887, 7.891, 8.486], [0.548, 8.569, 12.229], [1.209, 2.076, 13.118], [7.023, 7.165, 12.559], [4.932, 5.23, 7.937], [3.539, 5.602, 5.715], [2.595, 9.849, 10.383], [2.498, 5.5, 16.115], [0.9, 5.006, 5.417], [5.042, 9.441, 10.252], [1.981, 8.49, 9.704], [7.91, 8.233, 10.175], [8.826, 6.06, 11.002], [4.967, 3.49, 6.023], [1.839, 7.519, 5.928], [1.031, 10.119, 12.396], [8.409, 1.913, 5.9], [7.998, 6.759, 7.775], [3.024, 1.074, 8.261], [6.171, 5.3, 22.161], [7.283, 3.55, 21.87], [4.59, 0.057, 19.524], [10.004, 0.048, 21.673], [3.563, 4.074, 13.832], [7.614, 1.801, 23.684], [3.2, 8.797, 15.252], [4.805, 1.797, 23.636], [10.003, 3.543, 21.668], [3.507, 0.047, 23.259], [7.522, 1.724, 16.066], [2.035, 0.046, 21.867], [7.284, 0.052, 21.871], [1.924, 8.823, 18.449], [0.919, 1.797, 22.15], [5.865, 5.288, 20.071], [0.921, 8.797, 22.152], [2.363, 8.798, 23.682], [2.362, 1.8, 23.675], [8.759, 3.547, 23.257], [0.921, 5.296, 22.151], [9.851, 3.588, 19.494], [0.58, 1.849, 19.996], [3.232, 7.268, 17.876], [6.172, 8.801, 22.159], [8.218, 9.517, 16.479], [9.72, 7.061, 19.486], [8.274, 6.911, 17.936], [4.755, 0.05, 21.676], [4.491, 7.07, 19.621], [1.904, 5.325, 18.134], [8.758, 0.05, 23.259], [7.616, 5.298, 23.686], [3.903, 3.711, 15.746], [10.057, 1.798, 23.629], [4.805, 5.299, 23.635], [2.033, 7.047, 21.868], [6.169, 1.8, 22.16], [4.801, 1.998, 15.411], [3.323, 5.33, 19.638], [3.508, 7.046, 23.26], [3.505, 3.547, 23.259], [9.867, 0.05, 19.589], [10.002, 7.046, 21.669], [4.805, 8.797, 23.632], [5.732, 6.785, 18.027], [2.362, 5.297, 23.681], [0.619, 10.386, 18.04], [5.932, 1.775, 19.978], [8.761, 7.048, 23.26], [7.615, 8.804, 23.686], [0.617, 3.724, 17.981], [4.43, 3.515, 19.573], [6.794, 3.921, 13.81], [4.754, 7.048, 21.676], [10.057, 5.295, 23.625], [4.754, 3.548, 21.677], [2.034, 3.549, 21.864], [10.057, 8.793, 23.628], [0.939, 7.919, 10.796], [3.328, 8.831, 19.904], [5.898, 8.747, 19.829], [5.252, 5.216, 15.886], [7.053, 8.588, 17.874], [0.608, 5.322, 19.97], [7.283, 7.051, 21.876], [4.352, 6.944, 16.162], [7.123, 5.269, 18.418], [3.415, 1.751, 19.639], [8.597, 5.234, 19.8], [8.685, 1.712, 19.186], [3.241, 3.614, 17.792], [4.682, 10.37, 15.927], [1.75, 5.317, 13.938], [8.147, 0.172, 14.933], [7.869, 1.513, 12.694], [9.452, 8.317, 12.421], [7.049, 1.964, 18.053], [1.876, 1.788, 17.987], [4.366, 0.933, 11.932], [5.689, 8.442, 16.265], [3.297, 10.332, 17.813], [5.837, 3.577, 18.108], [0.691, 7.109, 18.083], [5.999, 0.134, 17.916], [8.304, 3.824, 17.53], [9.862, 1.444, 14.927], [8.471, 3.503, 15.178], [0.612, 8.778, 20.057], [5.624, 5.549, 12.832], [5.714, 1.93, 13.301], [0.174, 3.852, 14.826], [8.63, 8.985, 19.322]]}, "structure_after_r2SCAN": {"cell_angstrom": [10.5, 10.5, 29.0], "elements": "Si O Si Si Si O O O O Si O O Si O O O O O Si O O Si O O Si Si O Si O Si O O O O Si O O Si O Si O O O Si Si O Si Si Si O Si O O O Si O O O O O O O O Si O O O O O Si O O Hf O Hf O O O O O O Hf O O O Hf Hf O Hf O O Hf Hf Hf O O Hf O Hf O O Hf Hf Hf O Hf O O O Hf O O Hf Hf Hf O O O O O O Hf O O Hf O O O O O O O O O O Hf O O Hf Hf O O O O Gd Gd Zr O O Zr Gd O O O O O O O O Gd O Gd Gd O O", "tags": "000010011100010000011100110110011101101110000110110000111001101111001000221212122212212122222111211121122122221122122121122111222221111112111111111111111111111111111", "positions_angstrom": [[8.664, 9.329, 6.307], [10.185, 8.838, 6.246], [7.684, 6.596, 6.16], [7.259, 2.282, 8.586], [8.188, 7.525, 11.576], [2.057, 10.131, 6.228], [5.978, 1.662, 7.793], [3.714, 6.635, 13.546], [3.624, 9.138, 12.703], [2.77, 2.362, 9.16], [9.453, 3.037, 5.314], [3.985, 9.291, 7.704], [4.941, 5.082, 6.334], [10.126, 1.169, 10.805], [10.035, 4.465, 7.563], [1.264, 8.725, 8.292], [8.048, 9.364, 7.827], [1.68, 3.224, 8.36], [7.469, 8.053, 8.627], [6.29, -0.012, 13.888], [3.285, 7.567, 9.528], [1.07, 1.117, 11.514], [6.226, 5.941, 5.817], [8.746, 0.332, 5.697], [5.244, 4.397, 9.315], [2.872, 8.029, 13.539], [8.416, 2.32, 7.471], [8.712, 1.884, 11.102], [4.099, 3.221, 9.44], [5.539, 1.998, 6.247], [4.389, 0.881, 5.976], [-0.015, 4.873, 12.644], [1.332, 7.706, 13.127], [7.672, 1.466, 9.921], [3.386, 0.126, 7.018], [2.086, 1.853, 10.516], [0.439, 4.918, 10.008], [2.026, 5.938, 6.181], [2.318, 1.289, 15.223], [3.938, 10.045, 11.338], [6.727, 3.734, 9.062], [6.88, 1.986, 5.324], [7.811, 8.13, 5.559], [4.512, 8.522, 9.005], [0.859, 4.606, 8.477], [8.956, 3.485, 11.019], [1.038, 1.824, 14.383], [1.22, 8.806, 6.671], [9.808, 4.845, 11.192], [5.277, 5.151, 10.726], [9.922, 4.499, 5.934], [8.8, 5.603, 5.538], [1.813, 5.718, 7.782], [5.887, 7.891, 8.486], [0.419, 8.628, 12.111], [1.362, 2.095, 12.787], [6.979, 7.328, 12.577], [4.932, 5.23, 7.937], [3.539, 5.602, 5.715], [2.546, 9.845, 10.424], [2.658, 5.248, 15.615], [0.9, 5.006, 5.417], [5.0, 9.377, 10.313], [1.95, 8.494, 9.695], [7.912, 8.262, 10.16], [8.807, 6.106, 11.105], [4.967, 3.49, 6.023], [1.839, 7.519, 5.928], [0.915, 10.154, 12.313], [8.409, 1.913, 5.9], [7.998, 6.759, 7.775], [3.024, 1.074, 8.261], [5.967, 5.173, 21.498], [7.079, 3.423, 21.208], [4.459, -0.09, 18.901], [9.8, -0.08, 21.01], [4.055, 3.681, 13.596], [7.41, 1.674, 23.022], [2.885, 8.471, 15.09], [4.601, 1.67, 22.974], [9.799, 3.416, 21.006], [3.303, -0.08, 22.597], [7.752, 1.593, 15.391], [1.831, -0.081, 21.205], [7.08, -0.075, 21.208], [1.765, 8.658, 17.825], [0.715, 1.67, 21.487], [5.726, 5.147, 19.418], [0.717, 8.67, 21.49], [2.159, 8.671, 23.02], [2.158, 1.673, 23.013], [8.555, 3.42, 22.595], [0.717, 5.169, 21.488], [9.595, 3.402, 18.809], [0.324, 1.695, 19.373], [3.032, 7.04, 17.385], [5.968, 8.674, 21.496], [8.095, 9.34, 15.921], [9.566, 6.925, 18.82], [8.107, 6.803, 17.292], [4.551, -0.077, 21.014], [4.303, 6.95, 19.029], [1.761, 5.156, 17.617], [8.554, -0.078, 22.597], [7.412, 5.171, 23.024], [4.282, 3.698, 15.611], [9.853, 1.671, 22.966], [4.601, 5.172, 22.973], [1.829, 6.92, 21.206], [5.965, 1.673, 21.497], [5.152, 1.924, 15.419], [3.174, 5.163, 19.079], [3.304, 6.919, 22.598], [3.301, 3.42, 22.597], [9.647, -0.077, 18.908], [9.798, 6.919, 21.006], [4.601, 8.67, 22.97], [5.566, 6.739, 17.467], [2.158, 5.17, 23.019], [0.472, 10.203, 17.438], [5.752, 1.732, 19.289], [8.557, 6.92, 22.598], [7.411, 8.676, 23.024], [0.464, 3.562, 17.422], [4.304, 3.341, 18.989], [7.13, 3.926, 13.467], [4.55, 6.921, 21.013], [9.853, 5.168, 22.963], [4.55, 3.42, 21.015], [1.83, 3.422, 21.202], [9.853, 8.666, 22.966], [0.768, 7.99, 10.668], [3.146, 8.684, 19.294], [5.711, 8.638, 19.258], [5.432, 5.292, 15.372], [6.912, 8.521, 17.246], [0.437, 5.189, 19.337], [7.079, 6.924, 21.214], [4.246, 6.877, 15.751], [6.974, 5.194, 17.757], [3.258, 1.59, 19.112], [8.441, 5.11, 19.126], [8.475, 1.519, 18.356], [3.079, 3.429, 17.278], [4.426, 10.308, 15.256], [1.992, 4.715, 13.473], [8.212, -0.074, 14.306], [8.122, 1.45, 12.548], [9.328, 8.481, 12.4], [6.807, 1.85, 17.125], [1.772, 1.576, 17.486], [4.366, 0.959, 11.881], [5.483, 8.398, 15.679], [3.195, 10.156, 17.273], [5.601, 3.565, 17.385], [0.537, 6.926, 17.434], [5.887, -0.031, 17.331], [8.154, 3.713, 16.932], [10.122, 1.051, 14.546], [8.893, 3.315, 14.639], [0.435, 8.614, 19.403], [5.769, 5.546, 12.804], [5.848, 2.042, 13.104], [0.73, 3.391, 14.798], [8.453, 8.826, 18.724]]}, "run_times": ["melt and quench of 2 cells with the learned potential PET-MAD, 64 runs (165 atoms): 2,067 to 12,737 s each on 4 vCPUs (AMD EPYC, Intel Xeon).", "r²SCAN relaxation in VASP, 128 runs (165 atoms): 1,001 to 4,158 s each on 16 vCPUs (AMD EPYC, Intel Xeon).", "HSE06 single point in VASP, 4 runs (165 atoms): 1,374 to 1,859 s each on 16 vCPUs (AMD EPYC, Intel Xeon)."]}